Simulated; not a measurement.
{"formula": "Ag8Se", "space_group": "I4/mmm", "property": "optical response and colour of a metal", "method": {"name": "r²SCAN", "program": "dft", "known_error": "In our tests on 21 metals, its reflectance near 633 nm missed the measured one by 4 percentage points in the median, but by 19 to 28 in copper, TiN and AuAl₂, and in an earlier test by 38 in VN."}, "notes": ["The spectrum is that of independent particles, without local fields or spin–orbit coupling. The free electrons' damping isn't calculated, but taken as 0.1 eV. The transitions between bands are smeared by 0.1 eV, and their lifetimes, which would smooth peaks and dips, are left out.", "A reflectance is a flat surface's at normal incidence, and the colour is that of its mirror reflection in daylight. They and ε are means over polarisations. The film is free-standing and has that mean ε, and the sunlight is AM1.5G. The sphere is far smaller than the wavelength, and a value for a range is a mean over photon energy.", "r²SCAN puts the filled d bands of Ag too high, so any transitions from them begin too low, in a true metal by some tenths of an eV.", "The lowest plasmon is taken as the first energy at which ε₁ rises through zero with an ε₂ under 2, or under 5 if that zero is sharp."], "values": {"unscreened_plasma_energy_of_free_electrons_eV": 4.01, "polarisation_of_plasmon_and_onset": "none, as they are those of the mean ε", "lowest_plasmon_eV": null, "interband_onset_eV": null, "reflectance_percent": {"450 nm": 56, "550 nm": 63, "633 nm": 61, "650 nm": 62}, "permittivity_at_633_nm": {"ε1": -7.9, "ε2": 18}, "interband_ε2": {"0.5 eV": 69, "0.75 eV": 50, "1 eV": 40, "1.25 eV": 32, "1.5 eV": 23, "2 eV": 17, "3 eV": 6.8, "5 eV": 4.3}, "plasmonic_quality_−ε1/ε2_at_633_nm": 0.45, "colour_CIELAB": {"L*": 83, "a*": -3, "b*": 4, "C*": 5}, "sunlight_absorbed_by_an_opaque_piece_percent": 36, "daylight_through_a_10_nm_film_percent": 28, "width_of_hyperbolic_range_eV": 0.0, "absorption_of_a_small_sphere_in_water_um2_per_um3": {"400 to 700 nm": 24, "700 to 1350 nm": 5.0}, "mean_interband_ε2_from_800_to_2500_nm": 42}, "structure": {"cell": {"a": 8.942, "c": 4.008}, "sites": [["Ag", "8h", 0.3298, 0.3298, 0], ["Ag", "8i", 0.3368, 0, 0], ["Se", "2a", 0, 0, 0]], "relaxed_in": "r²SCAN", "starting_structure": "a calculated one from the Alexandria database"}, "ground_state": {"method": "r²SCAN", "program": "dft", "energy_above_hull_meV_per_atom": 40, "magnetic_order": "none"}, "notes_on_the_results": {"notes": ["The mean ε₁ first rises through zero at 6.13 eV, but with an ε₂ of 3.5 that is too damped to count as a plasmon. With such a loss a zero counts only if its width is under a fifth of its energy, and this one's width is 4.17 eV. The mean ε has no plasmon up to 23 eV.", "Up to 8 eV, the mean ε₂ of the transitions between bands has a local peak of 6.8 at 3.8 eV. It is already over 1 at 0.3 eV, the lowest energy that is looked at, so no onset is given.", "At 633 nm, depending on the polarisation, it reflects 65% across c and 55% along c, a contrast of 10 points.", "Between 0.5 and 5 eV, a small sphere of it in water absorbs with its most prominent peak at 3.24 eV, where its cross-section for each volume is 59 μm² per μm³ and ε is −1.8 + 5.1i for the polarisation that absorbs most. By 5 eV that cross-section has risen further, to 81. The sphere's plasmon needs ε₁ near −3.5 and a small ε₂.", "From 5.99 eV to 6.71 eV, ε₁ is negative for one polarisation and positive for another, and that is the widest of several such stretches. But to count as hyperbolic it has to be larger in size than ε₂ in both, and no such range is 0.05 eV wide. Within that stretch it comes nearest at 6.08 eV, where ε is −0.24 + 3.6i across c and 0.22 + 3.3i along c."]}, "run_times": {"this_property": ["r²SCAN single point with independent-particle optics (9 atoms, 375 k-points, 134 bands, k·p interpolation between the k-points): 59 s on 4 vCPUs (AMD EPYC)."]}}